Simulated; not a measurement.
{"formula": "C13H9FN4O4", "space_group": "P-1", "property": "Bader charges", "method": {"name": "r²SCAN+rVV10, with Bader's analysis of the density", "program": "our DFT code", "known_error": "In our tests on over 100 crystals, our DFT code's and VASP's mean charges of an element differed by 0.01 e in the median, and by about 0.3 e at most, in perchlorates, where our DFT code's match a calculation with all the electrons."}, "notes": ["Sites are numbered by element in the order of the structure's list, and are given only where an element's atoms differ by 0.05 e or more.", "A Bader charge is not an oxidation state: in a salt it's usually smaller, and in an alloy it also counts how the atoms share the space.", "Our own script averages the atoms' charges, and gives any maximum of the density on a bond between two like atoms of a non-metal or metalloid to those atoms."], "caution": "The crystal's structure or ground state is in some doubt; see the notes after the results.", "values": {"mean_charges_e": {"C": 0.18, "H": 0.16, "O": -0.51, "N": -0.25, "F": -0.69}, "charges_of_unlike_sites_e": {"C1": -0.04, "C2": 0.03, "C3": 0.01, "C4": 0.54, "C5": 0.02, "C6": -0.04, "C7": 0.45, "C8": 0.32, "C9": 0.3, "C10": -0.02, "C11": 0.03, "C12": 0.05, "C13": 0.66, "H1": 0.11, "H2": 0.51, "H3": 0.11, "H4": 0.07, "H5": 0.09, "H6": 0.13, "H7": 0.11, "H8": 0.12, "H9": 0.15, "N1": -0.86, "N2": 0.32, "N3": -0.77, "N4": 0.33}, "mean_basin_volumes_Å3": {"C": 9.8, "H": 5.7, "O": 16.2, "N": 10.0, "F": 14.4}}, "structure": {"cell": {"a": 7.025, "b": 8.008, "c": 11.445, "alpha": 86.27, "beta": 79.35, "gamma": 71.89}, "sites": [["C", "2i", 0.0125, 0.2461, 0.2401], ["C", "2i", 0.0098, 0.6966, 0.155], ["C", "2i", 0.0144, 0.6491, 0.6624], ["C", "2i", 0.033, 0.2088, 0.7377], ["C", "2i", 0.1383, 0.2912, 0.9102], ["C", "2i", 0.1484, 0.7362, 0.8202], ["C", "2i", 0.203, 0.528, 0.6278], ["C", "2i", 0.2341, 0.0922, 0.7055], ["C", "2i", 0.3362, 0.1807, 0.8732], ["C", "2i", 0.3354, 0.614, 0.7835], ["C", "2i", 0.3679, 0.5059, 0.6854], ["C", "2i", 0.3833, 0.0788, 0.7734], ["C", "2i", 0.4373, 0.6244, 0.3537], ["H", "2i", 0.108, 0.3409, 0.3853], ["H", "2i", 0.0854, 0.8367, 0.4042], ["H", "2i", 0.1056, 0.3646, 0.9913], ["H", "2i", 0.1282, 0.8187, 0.8958], ["H", "2i", 0.1588, 0.1511, 0.2103], ["H", "2i", 0.163, 0.6122, 0.127], ["H", "2i", 0.4159, 0.6994, 0.4341], ["H", "2i", 0.4603, 0.6011, 0.8297], ["H", "2i", 0.4655, 1.0089, 0.255], ["O", "2i", 0.1737, 0.0053, 0.5318], ["O", "2i", 0.3366, 0.9257, 0.0888], ["O", "2i", 0.448, 0.286, 0.02], ["O", "2i", 0.4624, 0.8719, 0.5867], ["N", "2i", 0.1153, 0.7665, 0.328], ["N", "2i", 0.2947, 0.9832, 0.6022], ["N", "2i", 0.2973, 0.6475, 0.2905], ["N", "2i", 0.4924, 0.1798, 0.9389], ["F", "2i", 0.2281, 0.4234, 0.5345]], "relaxed_in": "r²SCAN+rVV10", "starting_structure": "a measured one from the Crystallography Open Database"}, "ground_state": {"method": "r²SCAN+rVV10", "program": "our DFT code", "energy_above_hull_meV_per_atom": 477, "magnetic_order": "none"}, "notes_on_the_results": {"notes": ["The remaining notes are on the crystal's structure and ground state.", "Its volume ends 6% smaller than in the measured structure from which it began. The calculation leaves out thermal and zero-point expansion.", "In our tests on crystals of molecules, so narrow a gap in r²SCAN+rVV10 was typically 25 to 40% narrower than HSE06's, which may itself be too narrow."]}, "run_times": {"this_property": ["Our DFT code, r²SCAN+rVV10 single point with Bader charges (62 atoms, 80 k-points): 69 s on 16 vCPUs (Intel Xeon)."]}}